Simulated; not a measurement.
{"formula": "BaAlAs2", "space_group": "Immm", "property": "band gap", "method": {"name": "HSE06, without phonons or spin–orbit coupling", "program": "dft", "known_error": "In our tests HSE06 closed several narrow gaps, of up to 0.3 eV, and an optical one of 0.75 eV. A zero can also be false where the real crystal has a lower symmetry."}, "structure": {"cell": {"a": 4.085, "b": 6.509, "c": 16.016}, "sites": [["Ba", "4i", 0, 0, 0.3519], ["Al", "4i", 0, 0, 0.1055], ["As", "4g", 0, 0.2884, 0], ["As", "4j", 0.5, 0, 0.1917]], "relaxed_in": "r²SCAN+rVV10", "starting_structure": "a calculated one from the Alexandria database"}, "values": {"band_gap_eV": 0.0}, "ground_state": {"method": "r²SCAN+rVV10", "program": "dft", "energy_above_hull_meV_per_atom": 98, "band_gap_eV": 0.0, "magnetic_order": "none"}, "run_times": {"this_property": ["HSE06 single point with band energies (8 atoms, 80 k-points, bands at 6 k-points): 21 s on 16 vCPUs (AMD EPYC)."]}}